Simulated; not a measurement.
{"formula": "Ti2RhIrSb2", "space_group": "Pm", "property": "refractive index and optical absorption", "method": {"name": "r²SCAN by independent particles, moved to HSE06's gap, without excitons, local fields, phonons or spin–orbit coupling", "program": "dft", "known_error": "In our tests on 54 crystals with direct gaps over 1.2 eV, it missed the refractive index measured below the gap by 3% on average, while Abbe numbers were about a quarter too high, and absorption near the edge was often only half the measured."}, "notes": ["If p, d or f levels of Ir and Sb form a band edge, spin–orbit coupling mixes them, which can brighten a weak or forbidden transition, though not one that parity forbids, and can shrink the spread between polarisations.", "The onsets share the error of HSE06's gap. In our tests on 13 compounds of Ru, Rh or Os without moments, to which it gave under 2.3 eV, HSE06's gap was always wider than the measured one, by 0.35 eV on average."], "caution": "Some of these results are doubtful; see the notes after them.", "structure": {"cell": {"a": 7.498, "b": 4.329, "c": 14.353, "beta": 100.02}, "sites": [["Ti", "1a", 0, 0, 0], ["Ti", "1a", 0.2494, 0, 0.7491], ["Ti", "1a", 0.4991, 0, 0.4988], ["Ti", "1a", 0.7495, 0, 0.2492], ["Ti", "1b", 0.001, 0.5, 0.4997], ["Ti", "1b", 0.2507, 0.5, 0.2496], ["Ti", "1b", 0.5008, 0.5, 0.0001], ["Ti", "1b", 0.7509, 0.5, 0.7496], ["Rh", "1a", 0.0626, 0, 0.1875], ["Rh", "1a", 0.5629, 0, 0.6869], ["Rh", "1a", 0.8127, 0, 0.4366], ["Rh", "1b", 0.5631, 0.5, 0.1875], ["Ir", "1a", 0.3126, 0, 0.9371], ["Ir", "1b", 0.0624, 0.5, 0.6869], ["Ir", "1b", 0.3123, 0.5, 0.4367], ["Ir", "1b", 0.8128, 0.5, 0.937], ["Sb", "1a", 0.1226, 0, 0.3737], ["Sb", "1a", 0.3754, 0, 0.1258], ["Sb", "1a", 0.6246, 0, 0.8735], ["Sb", "1a", 0.8725, 0, 0.6232], ["Sb", "1b", 0.1256, 0.5, 0.8747], ["Sb", "1b", 0.3777, 0.5, 0.6251], ["Sb", "1b", 0.6274, 0.5, 0.3744], ["Sb", "1b", 0.8758, 0.5, 0.1258]], "relaxed_in": "r²SCAN", "starting_structure": "a calculated one from the Open Quantum Materials Database"}, "values": {"refractive_index_at_long_wavelengths": 3.86, "electronic_permittivity": 14.9, "refractive_index_at_589_nm": 4.73, "birefringence_at_long_wavelengths": 0.002, "birefringence_at_589_nm": 0.009, "abbe_number": null, "onset_of_direct_absorption_at_1_per_μm_eV": 2.31, "onset_above_band_gap_eV": 0.72, "onset_of_direct_absorption_at_10_per_μm_eV": 2.55, "direct_absorption_at_589_nm_per_μm": 0.21, "efficiency_of_an_ideal_solar_cell_0.5_μm_thick_by_direct_absorption_percent": 11.7}, "ground_state": {"method": "r²SCAN", "program": "dft", "energy_above_hull_meV_per_atom": 0, "magnetic_order": "none"}, "notes_on_the_results": {"notes": ["Every transition is moved up by 0.58 eV, which makes the least direct gap 1.59 eV, as in HSE06. That is also its band gap.", "The transition across r²SCAN's least direct gap, at Γ, is forbidden or nearly so: its Kane energy 2|p|²/m is under 0.01 eV. The first transition at that point whose mean Kane energy is 1 eV or more lies 1.07 eV higher.", "Direct absorption that is under 1 per μm, but can still matter in a thick piece, begins at the least direct gap of 1.59 eV.", "Some polarisation reaches 1 per μm at 2.28 eV, and at 2.36 eV all of them do, a spread of 0.08 eV. The first polarisation lies at 27° from a and the last at 12° from c, 85° apart.", "Up to 9 eV, the mean ε₂, smoothed by 0.1 eV, has peaks of 36 at 3.0 eV, 26 at 4.5 eV, 11 at 6.6 eV and 8.7 at 7.5 eV.", "Light of 589 nm lies above the direct gap, so the index there is the real part of a complex one, which we haven't tested and which can change fast with the wavelength. The mean index rises by 1.7082 from 656 to 486 nm, for an Abbe number of 2.2, which doesn't count, since the crystal absorbs at or near those wavelengths.", "Sunlight (AM1.5G) offers 25.9 mA/cm² above the band gap of 1.59 eV, of which a film 500 nm thick on a mirror, with no reflection at its front, absorbs 10.1. With only the radiative loss of a perfect absorber with that gap, a film's efficiency would be 11.7%.", "Spin–orbit coupling, which is left out, narrows the least direct gap by 0.07 eV, and may move the onsets by as much.", "The remaining notes are on the crystal's structure and ground state.", "Without spin–orbit coupling, a narrow gap in r²SCAN of a compound of Sb, Te, Hg or Tl can be too wide as well as too narrow."]}, "run_times": {"this_property": ["HSE06 single point with band energies (24 atoms, 40 k-points, bands at 5 k-points): 94 s on 32 vCPUs (AMD EPYC).", "r²SCAN single point with independent-particle optics (24 atoms, 40 k-points, 346 bands, k·p interpolation between the k-points): 7.5 min on 4 vCPUs (AMD EPYC).", "r²SCAN single point with independent-particle optics (24 atoms, 40 k-points, 1 k-point for the optics, 114 empty bands): 3.2 min on 4 vCPUs (AMD EPYC).", "Together these used 93 vCPU-minutes."]}}